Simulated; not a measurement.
{"formula": "Na3AgU2Se6", "space_group": "C2/m", "property": "plasma frequency and Fermi velocity", "method": {"name": "r²SCAN+rVV10", "program": "The DFT code and BoltzTraP2 26.3.1", "known_error": "In our tests on 28 metals, its plasma frequencies missed the measured ones by 13% in the median and were mostly too high, most of all in the magnets Fe and FeSn, at 1.7 and 2.6 times the measured."}, "notes": ["BoltzTraP2 interpolated the bands from 4057 irreducible k-points. The sums over the Fermi surface are at 300 K, without spin–orbit coupling. The plasma frequency is Drude's, unscreened. All electrons are taken to have one mean free path λ, which isn't calculated. Correlations that make electrons heavier are left out.", "In reality an actinide's 5f bands are much changed by spin–orbit coupling and by correlation, which are left out, so these figures are only a rough guide wherever those bands reach the Fermi level.", "These are the figures of the magnetic order that is given, and can change much with that order.", "The remaining notes are on the crystal's structure and ground state.", "A partly filled 5f shell has several states in r²SCAN, and a calculation can end in one that is up to 0.1 eV per atom above the lowest, with another gap and another ranking of the magnetic orders.", "The ground state's moments on uranium are the spins alone, without the orbital moments that spin–orbit coupling brings. The real moments on uranium, and their order, may be quite different, or they may vanish.", "r²SCAN puts the filled 5f levels of uranium too high and the empty ones too low, which can close a gap, and then makes its magnetic order unreliable.", "The ground state's two gaps alone don't show whether spin–orbit coupling has inverted the bands.", "r²SCAN+rVV10 can give a metal moments that are too large, or that the real one lacks, and can choose the wrong order."], "caution": "Some of these results are doubtful; see the notes after them.", "structure": {"cell": {"a": 7.126, "b": 12.321, "c": 7.261, "beta": 109.07}, "sites": [["Na", "2a", 0, 0, 0], ["Na", "4g", 0, 0.3397, 0], ["Ag", "2d", 0, 0.5, 0.5], ["U", "4h", 0, 0.1675, 0.5], ["Se", "4i", 0.2321, 0, 0.7344], ["Se", "8j", 0.2483, 0.1729, 0.2652]], "relaxed_in": "r²SCAN+rVV10", "starting_structure": "a calculated one from the Alexandria database"}, "values": {"plasma_frequency_eV": 0.38, "rms_fermi_velocity_1e5_m_per_s": 1.09, "resistivity_times_mean_free_path_1e-16_ohm_m2": 390, "lowest_plasma_frequency_eV": 0.12, "highest_plasma_frequency_eV": 0.47, "resistivity_times_mean_free_path_along_best_axis_1e-16_ohm_m2": 261, "resistivity_times_mean_free_path_along_worst_axis_1e-16_ohm_m2": null, "spin_polarisation_of_current_percent": 100}, "ground_state": {"method": "r²SCAN+rVV10", "program": "dft", "energy_above_hull_meV_per_atom": 2, "magnetic_order": "ferromagnetic", "kind_of_order_is_decided_in_this_method": false}, "notes_on_the_results": {"notes": ["The plasma frequency is 0.47 eV along b, 0.45 along a and 0.12 normal to the ab plane, with a root mean square of 0.38.", "The resistivity times λ is 261 × 10⁻¹⁶ Ω m² along b, 285 along a and 2900 normal to the ab plane, with a harmonic mean of 390. A product of over 999 isn't given as a value, since it is only rough, and the k-mesh's noise can make it far too low.", "The mean plasma frequency is 0.38 eV for the majority spin and 0.00 eV for the minority spin, which add in squares. In these sums the two spins have 0.12 and 0.00 states per eV and atom. With one relaxation time, the current's spin polarisation is 100%, in favour of the majority spin.", "A plasma frequency under 0.2 eV may be mostly the k-mesh's noise.", "In this method it has few carriers, whose number rests on a slight overlap of the bands, so these figures are only rough.", "The remaining notes are on the crystal's structure and ground state.", "The magnetic order is undecided, since the lowest states are too close to rank with confidence.", "The ground state's bands, in r²SCAN+rVV10, touch or overlap only slightly, and that functional can close a real gap."]}, "run_times": {"this_property": ["r²SCAN+rVV10 single point with band energies, 16 runs (12 atoms, 288 k-points, spin-polarised): from 2.1 min (bands at 84 k-points) to 5.7 min (bands at 676 k-points) on 16 vCPUs (Intel Xeon), summing to 63 min.", "BoltzTraP2, band interpolation and Boltzmann transport, 4 runs (12 atoms, 4 bands): from 2 s (84 irreducible k-points) to 7 s (1,550 irreducible k-points) on 4 vCPUs (Intel Xeon), summing to 14 s.", "BoltzTraP2, band interpolation and Boltzmann transport (12 atoms, 4 bands, 4,057 irreducible k-points): 35 s on 32 vCPUs (Intel Xeon).", "Together these used 17 vCPU-hours."]}}